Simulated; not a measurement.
{"formula": "C10H2F6", "space_group": "P2_1/c", "property": "orbital make-up of the electronic states", "method": {"name": "r²SCAN+rVV10, with Löwdin's projections of the states", "program": "our DFT code", "known_error": "In our tests on 61 crystals, our DFT code and VASP agreed within 0.05 eV on a centre and 1 point on a share nine times in ten, but another choice of orbitals often changes a share by 10 to 60% of itself, and typically moves a centre by 0.1 eV, or by 0.3 for an early metal's d and 0.7 for a metal's p."}, "notes": ["Our DFT code projects the states on free atoms' orbitals, made orthogonal by Löwdin's method, and our own script averages over energy, so counts and shares are approximate.", "A shell's centre is the mean energy of the middle 80% of its filled states, over all its element's atoms, and its marks are the means around their 10% and 90% points. Its count includes its share of the bonds, so a formally empty shell has one too.", "What a shell has below the lowest energy that is counted, as in the 2s bands of N, O and F, is left out, so its count can be short.", "Energies are from the valence-band top, and states are counted down to −12 eV. A shell may have gaps between its marks, so its centre is a mean and needn't be a level. Weight in a distant band can pull a mark far out, and the centre too.", "The shares of the highest filled and the lowest empty state are means over any states that are degenerate with them. Those within 0.3 eV can differ, since a flatter band nearby can outweigh that state.", "The rest of the states lies in shells that aren't named, such as most elements' outer s, or in no orbital, as between the atoms.", "The remaining notes are on the crystal's structure and ground state.", "In a crystal of molecules, the gap in r²SCAN+rVV10 was typically 35 to 45% narrower than by G₀W₀ in our tests."], "values": {"filled_shells": {"C 2p": {"electrons_per_atom": 2.3, "centre_eV": -5.91, "lower_mark_eV": -9.7, "upper_mark_eV": -1.4}, "H 1s": {"electrons_per_atom": 0.6, "centre_eV": -6.65, "lower_mark_eV": -9.4, "upper_mark_eV": -4.8}, "F 2p": {"electrons_per_atom": 5.1, "centre_eV": -6.64, "lower_mark_eV": -9.7, "upper_mark_eV": -3.9}}, "shares_within_0.3_eV_of_the_valence_band_top_percent": {"C 2p": 80, "F 2p": 19, "the rest": 1}, "shares_within_0.3_eV_of_the_conduction_band_bottom_percent": {"C 2p": 90, "F 2p": 6, "the rest": 4}, "shares_of_the_highest_filled_state_percent": {"C 2p": 79, "F 2p": 19, "the rest": 1}, "shares_of_the_lowest_empty_state_percent": {"C 2p": 90, "F 2p": 6, "the rest": 4}}, "structure": {"cell": {"a": 7.642, "b": 13.367, "c": 7.687, "beta": 105.3}, "sites": [["C", "4e", 0.007, 0.1703, 0.341], ["C", "4e", 0.0245, 0.1506, 0.885], ["C", "4e", 0.0611, 0.7356, 0.7041], ["C", "4e", 0.167, 0.1558, 0.4806], ["C", "4e", 0.1802, 0.1633, 0.0193], ["C", "4e", 0.2444, 0.0613, 0.5352], ["C", "4e", 0.2575, 0.2421, 0.5747], ["C", "4e", 0.3947, 0.0482, 0.6761], ["C", "4e", 0.4141, 0.2273, 0.7177], ["C", "4e", 0.4777, 0.1329, 0.7678], ["H", "4e", 0.0318, 0.577, 0.6513], ["H", "4e", 0.4474, 0.5257, 0.2165], ["F", "4e", 0.0803, 0.5926, 0.2528], ["F", "4e", 0.1675, 0.5203, 0.9451], ["F", "4e", 0.2112, 0.725, 0.8385], ["F", "4e", 0.2608, 0.0811, 0.1054], ["F", "4e", 0.3778, 0.6221, 0.5914], ["F", "4e", 0.5032, 0.1949, 0.3102]], "relaxed_in": "r²SCAN+rVV10", "starting_structure": "a measured one from the Crystallography Open Database"}, "ground_state": {"method": "r²SCAN+rVV10", "program": "our DFT code", "energy_above_hull_meV_per_atom": 301, "magnetic_order": "none"}, "notes_on_the_results": {"notes": ["The remaining notes are on the crystal's structure and ground state.", "Its volume ends 6% smaller than in the measured structure from which it began. The calculation leaves out thermal and zero-point expansion."]}, "run_times": {"this_property": ["Our DFT code, r²SCAN+rVV10 single point with density of states (72 atoms, 48 k-points, 320-point k-mesh for the density of states): 5.3 min on 16 vCPUs (Intel Xeon)."]}}